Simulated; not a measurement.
{"formula": "Ba3As2P", "space_group": "P-62m", "property": "lattice thermal conductivity", "of": {"temperature_K": 300}, "method": {"name": "the phonons' Boltzmann equation with three-phonon, four-phonon and isotope scattering, and wave-like tunnelling between branches, on forces from r²SCAN+rVV10", "program": "The DFT code, phono3py 4.13 and FourPhonon 1.3, with our own scripts for the force constants", "known_error": "In our test of r²SCAN near 300 K on 44 crystals that are bonded in three dimensions, it lay typically 13% above single crystals' measured values and 50% above polycrystals', and one in ten was off by a factor of 2."}, "notes": ["As and P are ordered here on sites with like surroundings, over which a real sample may mix them at random. The conductivity is the ordered model's. Scattering by disorder is left out, so the disordered alloy's may be several times lower, above all where it mixes unlike masses.", "The conductivity is a mean over directions, for the perfect lattice as it is at 0 K, whether or not that survives to this temperature.", "The force constants were fitted to the forces in 90 randomly displaced supercells, with Born charges found by perturbation theory with r²SCAN.", "The strongest bonds set the cubic forces' share, which says little of a loosely held atom.", "The carriers' medians are weighted by the heat that each mode carries, and that of the free path needn't be the product of the other two. These medians follow whichever modes still carry the heat, so more scattering can raise them.", "Branches are counted from the lowest at each wavevector.", "The phonons' mesh has 891 wavevectors, and a listed mode's share of the heat is that of all its equivalent wavevectors together. The modes nearest Γ also stand for the longer waves that the mesh misses, so their shares, and those of the lowest frequencies, depend on the mesh.", "Tunnelling between branches is in the conductivity, and is left out of the shares of the heat and of the medians.", "An element's sites are numbered in the order in which the structure lists them.", "Wavevectors q are in the reciprocal axes of the conventional cell."], "caution": "Some of these results are doubtful; see the notes after them.", "structure": {"cell": {"a": 8.61, "c": 6.492}, "sites": [["Ba", "3f", 0.2983, 0, 0], ["Ba", "3g", 0.6453, 0, 0.5], ["As", "4h", "1/3", "2/3", 0.1951], ["P", "2e", 0, 0, 0.3267]], "relaxed_in": "r²SCAN+rVV10", "starting_structure": "a calculated one from the Open Quantum Materials Database"}, "values": {"conductivity_W_per_m_K": 2.6, "conductivity_by_axis_W_per_m_K": {"a": 2.6, "b": 2.6, "c": 2.6}, "isotopically_pure_conductivity_W_per_m_K": 2.6, "conductivity_in_100_nm_grains_W_per_m_K": 1.8, "conductivity_by_axis_within_one_100_nm_grain_W_per_m_K": {"a": 1.8, "b": 1.8, "c": 1.9}, "frequency_below_which_heat_is_carried_in_100_nm_grains_cm-1": {"50%": 49, "90%": 97}, "percent_of_heat_by_the_lowest_three_branches_in_100_nm_grains": 59, "lattice_thermal_diffusivity_mm2_per_s": 2.2, "isochoric_heat_capacity_MJ_per_m3_K": 1.15, "heat_carriers": {"median_free_path_nm": 28, "median_speed_km_per_s": 1.8, "median_lifetime_ps": 13, "percent_of_heat_capacity_that_carries_half_the_heat": 1.9}, "frequency_below_which_heat_is_carried_cm-1": {"50%": 39, "90%": 83}, "percent_of_heat_by_frequency_cm-1": {"0 to 20": 23, "20 to 40": 29, "40 to 60": 24, "60 to 80": 13, "80 to 100": 5, "100 to 120": 4, "over 120": 2}, "percent_of_heat_by_branch": {"1": 26, "2": 15, "3": 28, "4": 5, "5": 4, "6": 3, "7 to 36": 18}, "modes_that_carry_the_most_heat": [{"branch": 3, "at": "q = (1/9, 0, 0)", "equivalent_wavevectors": 6, "frequency_cm-1": 18, "speed_km_per_s": 3.5, "lifetime_ps": 92, "percent_of_heat": 5.5}, {"branch": 1, "at": "q = (1/9, 0, 1/11)", "equivalent_wavevectors": 12, "frequency_cm-1": 12, "speed_km_per_s": 1.8, "lifetime_ps": 170, "percent_of_heat": 4.8}, {"branch": 3, "at": "q = (0, 0, 1/11)", "equivalent_wavevectors": 2, "frequency_cm-1": 17, "speed_km_per_s": 3.6, "lifetime_ps": 110, "percent_of_heat": 2.5}, {"branch": 3, "at": "q = (1/9, 0, 1/11)", "equivalent_wavevectors": 12, "frequency_cm-1": 26, "speed_km_per_s": 3.7, "lifetime_ps": 21, "percent_of_heat": 2.4}, {"branch": 1, "at": "q = (1/9, 0, 0)", "equivalent_wavevectors": 6, "frequency_cm-1": 9, "speed_km_per_s": 1.8, "lifetime_ps": 130, "percent_of_heat": 2.1}, {"branch": 2, "at": "q = (1/9, 0, 1/11)", "equivalent_wavevectors": 12, "frequency_cm-1": 14, "speed_km_per_s": 2.1, "lifetime_ps": 45, "percent_of_heat": 1.7}, {"branch": 3, "at": "q = (1/9, 1/9, 0)", "equivalent_wavevectors": 6, "frequency_cm-1": 30, "speed_km_per_s": 3.5, "lifetime_ps": 36, "percent_of_heat": 1.6}, {"branch": 2, "at": "q = (1/9, 0, 0)", "equivalent_wavevectors": 6, "frequency_cm-1": 11, "speed_km_per_s": 2.3, "lifetime_ps": 64, "percent_of_heat": 1.6}], "heat_capacity_weighted_anharmonic_linewidth_percent_of_frequency": 1.9, "cubic_forces_at_classical_thermal_displacements_percent_of_harmonic": 23, "four_phonon_percent_of_heat_carrying_phonons_scattering": 5, "tunnelling_percent_of_conductivity": 5}, "ground_state": {"method": "r²SCAN+rVV10", "program": "dft", "energy_above_hull_meV_per_atom": 9, "magnetic_order": "none"}, "notes_on_the_results": {"notes": ["The conductivity would be 41% higher without four-phonon scattering, and unchanged in the relaxation-time approximation. The rise without four-phonon scattering is more than those collisions' share suggests, partly since it rests on modes with little other scattering, which are sampled coarsely.", "Our own correction for the longest sound waves, which phono3py's mesh samples poorly, gives 9% of the conductivity.", "The grains' walls are taken to scatter every phonon. The conductivity in grains includes 0.12 W/(m K) of tunnelling, which was calculated again with the walls' scattering added to the modes' widths. The values by axis within one grain include tunnelling.", "Tunnelling isn't calculated again for the mean values without four-phonon scattering and with one isotope of each element, but is held at 0.12 W/(m K).", "By the fitted force constants, the lowest optical mode at Γ is 70 cm⁻¹, with 76% of its kinetic energy on Ba (68% on Ba1) and 24% on As; and the lowest mode of the waves that double the cell, at M, is 41 cm⁻¹, moving the atoms mostly perpendicular to c, with 64% of its kinetic energy on Ba (34% on Ba1 and 30% on Ba2) and 35% on As. A mode can be low because its atoms are heavy, so these shares needn't show which atom is held most loosely.", "A separate calculation of its harmonic spectrum, by frozen waves, found no imaginary mode at its own wavevectors.", "The remaining notes are on the crystal's structure and ground state.", "At its size, the gap in r²SCAN+rVV10 is typically 20 to 40% too narrow, by our tests, and can be under half the real one."]}, "run_times": {"this_property": ["Drawing of randomly displaced supercells: 2 s on 4 vCPUs (AMD EPYC).", "r²SCAN+rVV10 single point, 94 runs: from 7 s (36 atoms, 4 k-points) to 31 s (60 atoms, 9 k-points) on 16 vCPUs, summing to 24 min.", "r²SCAN DFPT permittivity and Born charges with their ground state (12 atoms, 150 k-points, 288-point k-mesh for the density and further k-points of its own for the field's response): 86 s on 16 vCPUs (AMD EPYC).", "phono3py and FourPhonon, phonon Boltzmann transport with three-phonon scattering and randomly sampled four-phonon processes, after a fit of force constants to given forces (12 atoms, 891 three-phonon q-points): 3.7 min on 16 vCPUs (AMD EPYC).", "Together these used 7.8 vCPU-hours."]}}